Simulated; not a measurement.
{"formula": "HfCoGa", "space_group": "P-62m", "property": "electric field gradients and quadrupole couplings", "method": {"name": "r²SCAN", "program": "dft", "known_error": "In our tests on 74 crystals, none a known magnet or with a U, 83 quadrupole couplings lay typically 10% from the measured ones, but small ones can be far off, and in four salts with nearly degenerate d orbitals Fe's Mössbauer splittings were mostly 1.6 to 3 times too large."}, "notes": ["The gradients are for atoms at rest. Vzz is the tensor's principal value of largest size. A coupling is the size of eQVzz/h, for the isotope's tabulated quadrupole moment Q (Stone, IAEA, INDC(NDS)-0833, 2021). A site's number counts its element's sites in the structure's order.", "Spin–orbit coupling is left out, which can move the gradients at and beside Hf. In our tests it moved some heavy elements' by next to nothing, and Bi's in Bi₂Se₃ by over half.", "The gradients are those of the magnetic state, whose order, uneven filling of the orbitals or slight distortion can give a site a gradient or an asymmetry that the structure's symmetry forbids. Where it makes a site's atoms differ, the largest is given. An NQR line leaves out the hyperfine field of that order, which would split it.", "The remaining notes are on the crystal's structure and ground state.", "r²SCAN can give a metal moments that are too large, or that the real one lacks, and can choose the wrong order."], "caution": "Some of these results are doubtful; see the notes after them.", "structure": {"cell": {"a": 6.967, "c": 3.229}, "sites": [["Hf", "3f", 0.398, 0, 0], ["Co", "1a", 0, 0, 0], ["Co", "2d", "1/3", "2/3", 0.5], ["Ga", "3g", 0.7329, 0, 0.5]], "relaxed_in": "r²SCAN", "starting_structure": "a calculated one from the Materials Project"}, "values": {"sites": {"Hf": {"Vzz_1e21_V_per_m2": 9.72, "asymmetry": 0.16, "isotope": "177Hf", "quadrupole_coupling_size_MHz": 792, "highest_NQR_line_MHz": 169}, "Co1": {"Vzz_1e21_V_per_m2": 11.8, "asymmetry": 0.0, "isotope": "59Co", "quadrupole_coupling_size_MHz": 120, "highest_NQR_line_MHz": 25.7}, "Co2": {"Vzz_1e21_V_per_m2": 8.45, "asymmetry": 0.0, "isotope": "59Co", "quadrupole_coupling_size_MHz": 85.8, "highest_NQR_line_MHz": 18.4}, "Ga": {"Vzz_1e21_V_per_m2": 4.21, "asymmetry": 0.33, "Vzz_axis": "along c", "isotope": "69Ga", "quadrupole_coupling_size_MHz": 17.4, "highest_NQR_line_MHz": 8.87}}}, "ground_state": {"method": "r²SCAN", "program": "dft", "energy_above_hull_meV_per_atom": 0, "magnetic_order": "ferrimagnetic", "kind_of_order_is_decided_in_this_method": false}, "notes_on_the_results": {"notes": ["By Löwdin's projections, Ga's p orbital along the axis of Vzz holds 0.80 electrons, and the two across it 0.90 each on average. These counts move charge from anions to cations, so they compare only between sites with like neighbours, and to about 0.03 electron. In our tests an imbalance of under 0.2 electron followed the gradient poorly.", "At Hf, Co1 and Co2, a coarser mesh of k-points may change the gradient by up to a quarter, or by 0.04 × 10²¹ V/m² where it is small.", "The remaining notes are on the crystal's structure and ground state.", "The magnetic order is undecided, since most of the net moment is that of Co spins, alone or in chains or layers, on which the other spins' couplings largely cancel, and no order was obtained that differs only in that these alternate."]}, "run_times": {"this_property": ["r²SCAN single point with electric field gradients, 2 runs (9 atoms, spin-polarised): 88 s (1,620 k-points) and 2.3 min (3,600 k-points) on 16 vCPUs (AMD EPYC).", "r²SCAN single point (9 atoms, 720 k-points, spin-polarised): 34 s on 16 vCPUs (AMD EPYC).", "Together these used 70 vCPU-minutes."]}}